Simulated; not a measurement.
{"formula": "HgCo(SeCN)4", "space_group": "I-4", "property": "magnetic ground state among collinear orders", "method": {"name": "r²SCAN", "program": "dft", "known_error": "On insulators without a U in our tests, it told rightly whether a magnet has a net moment or is an antiferromagnet in 124 of 135, missed measured ordered moments by 0.4 μB on average, and gave an order to 9 of 22 that really have none. Its competing phases and elements may have used any of our builds. Put on one zero, their energies agreed within 0.13 meV per atom in nine of ten, but about one magnetic run in fifty ended in another state."}, "notes": ["The moments are spins alone, and a site's is that within a sphere whose radius is about 0.4 of its atom's shortest bond.", "The values with spin–orbit coupling rest on a further run, with no atom moved and the spins started along c. All the others leave it out."], "caution": "Some of these results are doubtful; see the notes after them.", "structure": {"cell": {"a": 11.268, "c": 4.876}, "sites": [["Hg", "2a", 0, 0, 0], ["Co", "2c", 0, 0.5, 0.25], ["C", "8g", 0.0693, 0.2851, 0.8924], ["N", "8g", 0.0419, 0.3668, 0.0243], ["Se", "8g", 0.1147, 0.1614, 0.6863]], "relaxed_in": "r²SCAN", "starting_structure": "a calculated one from the Materials Project"}, "values": {"magnetic_order": "ferromagnetic", "kind_of_order_is_decided_in_this_method": false, "net_moment_μB_per_formula_unit": 3.0, "magnetisation_T": 0.11, "site_moments_μB": {"Co": 2.39}, "with_spin_orbit": {"sizes_of_spin_moments_μB": {"Co": 2.39}, "net_spin_moment_μB_per_formula_unit": 3.0}, "without_it_on_the_same_k_points": {"sizes_of_spin_moments_μB": {"Co": 2.39}, "net_spin_moment_μB_per_formula_unit": 3.0}, "list_of_orders": [{"order": "spins opposed in none of the Co–Co pairs at 4.88 Å and half at 8.33 Å", "energy_meV_per_magnetic_atom": -0.3}, {"order": "spins opposed in all of the Co–Co pairs at 4.88 Å and half at 8.33 Å", "energy_meV_per_magnetic_atom": -0.1}, {"order": "spins opposed in none of the Co–Co pairs at 4.88 Å and all at 8.33 Å", "energy_meV_per_magnetic_atom": -0.1}, {"order": "parallel spins", "energy_meV_per_magnetic_atom": 0}]}, "ground_state": {"method": "r²SCAN", "program": "dft", "energy_above_hull_meV_per_atom": 357}, "notes_on_the_results": {"notes": ["By their coarse meshes of k-points, the list's energies can be several meV off.", "The lowest orders that were compared lie within 1 meV per magnetic atom of each other, so in this method the crystal would order only below about 10 K, if at all, unless other pairs of spins couple more strongly.", "The magnetic order is undecided, since the lowest states are too close to rank with confidence. One of them has opposed spins and no net moment, and the values are for another.", "This is the lowest state found from nine collinear starts. The list's distances and energies, per Co, are from rougher runs with fewer k-points, on the structure relaxed from parallel spins. With the full k-points, and relaxed only where that promised a gain, the best other state lies 0.1 meV per Co higher. The gap depends on the order: in r²SCAN and on the same k-points, another state, with opposed spins and no net moment, has a gap that is 0.08 eV wider. In the rougher runs, an opposed order at −0.1 meV per Co has a gap in r²SCAN that is 0.14 eV wider than parallel spins'. The list leaves out the state without moments, which lies at +2768.", "Without a U, the gap in r²SCAN of a compound with moments on an open d shell can be several times too narrow."]}}